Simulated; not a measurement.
{"formula": "La3Y2Mg3", "space_group": "Immm", "property": "electric field gradients and quadrupole couplings", "method": {"name": "r²SCAN", "program": "dft", "known_error": "In our tests on 74 crystals, none a known magnet or with a U, 83 quadrupole couplings lay typically 10% from the measured ones, but small ones can be far off, and in four salts with nearly degenerate d orbitals Fe's Mössbauer splittings were mostly 1.6 to 3 times too large."}, "notes": ["The gradients are for atoms at rest. Vzz is the tensor's principal value of largest size. A coupling is the size of eQVzz/h, for the isotope's tabulated quadrupole moment Q (Stone, IAEA, INDC(NDS)-0833, 2021). A site's number counts its element's sites in the structure's order.", "The gradients are those of the magnetic state, whose order, uneven filling of the orbitals or slight distortion can give a site a gradient or an asymmetry that the structure's symmetry forbids. Where it makes a site's atoms differ, the largest is given. An NQR line leaves out the hyperfine field of that order, which would split it."], "caution": "Some of these results are doubtful; see the notes after them.", "values": {"sites": {"La1": {"Vzz_1e21_V_per_m2": 2.23, "asymmetry": 0.44, "Vzz_axis": "along a", "isotope": "139La", "quadrupole_coupling_size_MHz": 11.1, "highest_NQR_line_MHz": 2.33}, "La2": {"Vzz_1e21_V_per_m2": 4.31, "asymmetry": 0.4, "Vzz_axis": "along a (towards a neighbouring La)", "isotope": "139La", "quadrupole_coupling_size_MHz": 21.5, "highest_NQR_line_MHz": 4.52}, "Y": {"Vzz_1e21_V_per_m2": -2.66, "asymmetry": 0.99}, "Mg1": {"Vzz_1e21_V_per_m2": -0.2, "asymmetry": 0.61, "isotope": "25Mg", "quadrupole_coupling_size_MHz": 0.984, "highest_NQR_line_MHz": 0.278}, "Mg2": {"Vzz_1e21_V_per_m2": -0.28, "asymmetry": 0.27, "isotope": "25Mg", "quadrupole_coupling_size_MHz": 1.33, "highest_NQR_line_MHz": 0.395}}}, "structure": {"cell": {"a": 3.858, "b": 5.723, "c": 23.122}, "sites": [["La", "2a", 0, 0, 0], ["La", "4j", 0.5, 0, 0.3744], ["Y", "4i", 0, 0, 0.2352], ["Mg", "2c", 0.5, 0.5, 0], ["Mg", "4j", 0.5, 0, 0.1217]], "relaxed_in": "r²SCAN", "starting_structure": "a calculated one from the Alexandria database"}, "ground_state": {"method": "r²SCAN", "program": "dft", "energy_above_hull_meV_per_atom": 24, "magnetic_order": "ferromagnetic", "kind_of_order_is_decided_in_this_method": false}, "notes_on_the_results": {"notes": ["At Y, Mg1 and Mg2, a coarser mesh of k-points may change the gradient by up to a quarter, or by 0.04 × 10²¹ V/m² where it is small.", "Where the asymmetry is near 1, Vzz's sign and axis say little.", "The remaining notes are on the crystal's structure and ground state.", "The magnetic order is undecided, since the lowest states are too close to rank with confidence. DFT often gives a metal weak moments that the real one lacks, so this one's may not be real."]}, "run_times": {"this_property": ["r²SCAN single point with electric field gradients, 2 runs (8 atoms, spin-polarised): 71 s (768 k-points) and 2.2 min (1,728 k-points) on 16 vCPUs (AMD EPYC)."]}}